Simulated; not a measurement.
{"formula": "CrV2(PO4)3", "space_group": "C2/c", "property": "orbital make-up of the electronic states", "method": {"name": "r²SCAN+U (U = 1 eV on Cr and 1 eV on V), with Löwdin's projections of the states", "program": "our DFT code", "known_error": "In our tests on eleven compounds of Cr to Ni, VASP's U, which acts on other orbitals than our DFT code's, gave the d states 1 to 9 points more of the valence edge, in one made the lowest empty state another band's, and moved the d states' centre up by up to 0.4 eV and the anion's p down by up to 0.6 in the five where those were compared, while another choice of orbitals often changes a share by 10 to 60% of itself."}, "notes": ["Our DFT code projects the states on free atoms' orbitals, made orthogonal by Löwdin's method, and our own script averages over energy, so counts and shares are approximate.", "A shell's centre is the mean energy of the middle 80% of its filled states, over all its element's atoms, and its marks are the means around their 10% and 90% points. Its count includes its share of the bonds, so a formally empty shell has one too.", "What a shell has below the lowest energy that is counted, as in the 2s bands of N, O and F, is left out, so its count can be short.", "Energies are from the valence-band top, and states are counted down to −12 eV. A shell may have gaps between its marks, so its centre is a mean and needn't be a level. Weight in a distant band can pull a mark far out, and the centre too.", "The U lowers the filled states of the shell that it acts on and raises the empty ones, so these figures depend on its size.", "The shares of the highest filled and the lowest empty state are means over any states that are degenerate with them. Those within 0.3 eV can differ, since a flatter band nearby can outweigh that state.", "The rest of the states lies in shells that aren't named, such as most elements' outer s, or in no orbital, as between the atoms. Most metals' empty p shells aren't projected on, so their neighbours' counts and shares take in part of that weight.", "The remaining notes are on the crystal's structure and ground state.", "The crystal's structure is within 0.1 Å of space group R-3c.", "In our tests on oxides, the gap in r²SCAN with a U missed measured ones by 0.5 eV on average, and was about as often too wide as too narrow.", "r²SCAN+U can choose the wrong magnetic order, or give one to a crystal that really has none.", "With a U, an order of the d orbitals can distort a crystal far more than it really does."], "caution": "The crystal's structure or ground state is in some doubt; see the notes after the results.", "structure": {"cell": {"a": 14.31, "b": 8.533, "c": 8.261, "beta": 122.99}, "sites": [["Cr", "4c", 0.25, 0.25, 0], ["V", "8f", 0.1099, 0.2498, 0.1442], ["P", "4e", 0, 0.5457, 0.25], ["P", "8f", 0.1469, 0.1023, 0.5466], ["O", "8f", 0.034, 0.142, 0.5046], ["O", "8f", 0.0566, 0.448, 0.1757], ["O", "8f", 0.0947, 0.344, 0.9039], ["O", "8f", 0.1653, 0.1605, 0.3934], ["O", "8f", 0.1733, 0.0781, 0.0611], ["O", "8f", 0.2317, 0.1698, 0.7527]], "relaxed_in": "r²SCAN+U (U = 1 eV on Cr and 1 eV on V)", "starting_structure": "a calculated one from the Materials Project"}, "values": {"filled_shells": {"Cr 3d": {"electrons_per_atom": 4.0, "centre_eV": -4.13, "lower_mark_eV": -7.5, "upper_mark_eV": -2.3}, "V 3d": {"electrons_per_atom": 3.1, "centre_eV": -2.47, "lower_mark_eV": -7.5, "upper_mark_eV": -0.1}, "P 3p": {"electrons_per_atom": 1.0, "centre_eV": -6.97, "lower_mark_eV": -8.3, "upper_mark_eV": -4.0}, "O 2p": {"electrons_per_atom": 5.0, "centre_eV": -4.78, "lower_mark_eV": -8.4, "upper_mark_eV": -2.3}}, "shares_within_0.3_eV_of_the_valence_band_top_percent": {"V 3d": 73, "O 2p": 22, "P 3p": 1, "Cr 3d": 1, "the rest": 3}, "shares_within_0.3_eV_of_the_conduction_band_bottom_percent": {"Cr 3d": 68, "O 2p": 18, "V 3d": 3, "P 3p": 1, "the rest": 10}, "shares_of_the_highest_filled_state_percent": {"V 3d": 69, "O 2p": 27, "P 3p": 1, "Cr 3d": 1, "the rest": 2}, "shares_of_the_lowest_empty_state_percent": {"Cr 3d": 70, "O 2p": 16, "V 3d": 2, "P 3p": 1, "the rest": 10}}, "ground_state": {"method": "r²SCAN+U", "program": "our DFT code", "energy_above_hull_meV_per_atom": 60, "magnetic_order": "antiferromagnetic"}, "notes_on_the_results": {"notes": ["The remaining notes are on the crystal's structure and ground state.", "The crystal's relaxation began in space group R-3c with 36 atoms in the primitive cell, and didn't keep that symmetry.", "The electrons with a U may settle in several states, and this is the lowest that a search found in this cell."]}, "run_times": {"this_property": ["Our DFT code, r²SCAN+U single point with density of states (36 atoms, 5×5×5 k-mesh, 8×8×8 k-mesh for the density of states, spin-polarised): 4.4 min on 16 vCPUs (AMD EPYC)."]}}